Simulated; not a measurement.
{"material": "amorphous Ti₀.₈Mg₀.₂O₁.₈ on 4H-SiC", "family": "amorphous insulators on GaN and silicon carbide", "design": {"channel": "4H-SiC", "host": "Ti", "guest": "Mg", "share": 0.2, "nitrogen": 0}, "what": "one periodic stack of amorphous Ti₀.₈Mg₀.₂O₁.₈ and 4H-SiC(0001), with two interfaces", "formula": "Mg7Ti28C120H24O75Si120", "method": "Quenched from the melt with the learned potential PET-MAD, and partly relaxed in r²SCAN with the channel's inner planes held. The barriers use this stack's line-up, HSE06 edges for the channel, and dielectric-dependent PBE0 edges for the vibrating glass. The channel is two mirrored halves, whose backs are capped with hydrogen and face each other across a gap.", "check_against_measurements": {"summary": "Barriers for holes were compared with 18 photoemission values from three groups, mostly of simple oxides on GaN. A change of insulator within one group's values was 0.63 eV off, against 1.03 eV for predicting no change, but among the metal oxides alone it was hardly better than predicting no change. Barriers for electrons failed the same check (1.6 eV off, no better than no change), and oxynitrides, the interface's own dipole and the other properties are unchecked.", "properties": {"barrier for holes": {"bar": "missed, with an error in a change of 0.63 eV, where 0.5 was allowed and predicting no change gives 1.03", "least_change_taken_as_resolved": "0.65 eV"}}, "failed": {"barrier for electrons": "an error in a change of 1.63 eV, against a bar of 0.50 and 1.60 for predicting no change"}}, "known_limit": "Against 12 measured cases on GaN and SiC, ten of this method's conduction edges were within about 0.8 eV, as often high as low. MgO's was about 3 eV too low, and that of an oxide of Al and Ti 1.5 eV too high. So a change in the barrier for electrons between insulators was no better than predicting none.", "caveats": ["By our own rule, a cell is partly crystallised if its cations' strongest Bragg peak is over half a perfect crystal's. Glassy ones have 0.15 to 0.4 of it, and some lie between.", "The hybrid's gaps of these glasses can miss those of real films by about 2 eV either way. Silica's is 9.9 eV against a measured 8.9 (Afanas'ev and Stesmans, 2000), and MgO's barriers on GaN are 2.3 eV for holes and 0.1 for electrons, against a measured 1.2 and 2.8 (Supardan and colleagues, 2019)."], "quench_ps": 13.8, "partly_crystallised": false, "strongest_bragg_peak_of_the_cations": 0.278, "barriers_ev": {"electrons": -0.562, "holes": 2.374}, "r2scan_gap_at_one_k_point_ev": 0.861, "largest_force_left_ev_angstrom": 0.077, "structure_from_learned_potential": {"lattice_angstrom": [[9.228, 5.328, 0.0], [-9.228, 5.328, 0.0], [0.0, 0.0, 45.079]], "sites_fractional": [["Si", 0.9948, 0.5005, 0.6083], ["Si", 0.1685, 0.8366, 0.6067], ["Si", 0.9984, 0.005, 0.6075], ["Si", 0.1659, 0.3352, 0.609], ["Si", 0.3306, 0.6666, 0.6096], ["Si", 0.3326, 0.1688, 0.6071], ["Si", 0.4983, 0.5022, 0.6074], ["Si", 0.6673, 0.8325, 0.6076], ["Si", 0.4985, 0.002, 0.6068], ["Si", 0.6643, 0.3359, 0.6078], ["Si", 0.83, 0.6648, 0.6071], ["Si", 0.8293, 0.1639, 0.6075], ["C", 0.1639, 0.6668, 0.5945], ["C", 0.3328, 0.0025, 0.5928], ["C", 0.1658, 0.1685, 0.5939], ["C", 0.3318, 0.5009, 0.594], ["C", 0.4999, 0.8342, 0.5948], ["C", 0.4984, 0.3352, 0.5938], ["C", 0.6652, 0.6663, 0.5934], ["C", 0.8314, 0.9995, 0.5931], ["C", 0.6654, 0.1693, 0.5941], ["C", 0.8305, 0.5002, 0.5932], ["C", 0.9982, 0.8348, 0.5945], ["C", 0.9976, 0.3338, 0.595], ["Si", 0.1662, 0.6663, 0.5525], ["Si", 0.3332, 0.0004, 0.5516], ["Si", 0.1666, 0.1672, 0.5522], ["Si", 0.3329, 0.5001, 0.5524], ["Si", 0.4999, 0.8331, 0.5525], ["Si", 0.4997, 0.3337, 0.552], ["Si", 0.6662, 0.6665, 0.5518], ["Si", 0.8329, 0.9998, 0.5518], ["Si", 0.6666, 0.1673, 0.5521], ["Si", 0.8329, 0.4999, 0.5518], ["Si", 0.9996, 0.8336, 0.5522], ["Si", 0.9998, 0.3336, 0.5527], ["C", 0.1667, 0.5, 0.5382], ["C", 0.3333, 0.8333, 0.5382], ["C", 0.1667, 1.0, 0.5382], ["C", 0.3333, 0.3333, 0.5382], ["C", 0.5, 0.6667, 0.5382], ["C", 0.5, 0.1667, 0.5382], ["C", 0.6667, 0.5, 0.5382], ["C", 0.8333, 0.8333, 0.5382], ["C", 0.6667, 1.0, 0.5382], ["C", 0.8333, 0.3333, 0.5382], ["C", 0.0, 0.6667, 0.5382], ["C", 0.0, 0.1667, 0.5382], ["Si", 0.1667, 0.5, 0.4962], ["Si", 0.3333, 0.8333, 0.4962], ["Si", 0.1667, 1.0, 0.4962], ["Si", 0.3333, 0.3333, 0.4962], ["Si", 0.5, 0.6667, 0.4962], ["Si", 0.5, 0.1667, 0.4962], ["Si", 0.6667, 0.5, 0.4962], ["Si", 0.8333, 0.8333, 0.4962], ["Si", 0.6667, 1.0, 0.4962], ["Si", 0.8333, 0.3333, 0.4962], ["Si", 0.0, 0.6667, 0.4962], ["Si", 0.0, 0.1667, 0.4962], ["C", 0.1667, 0.6667, 0.4822], ["C", 0.3333, 0.0, 0.4822], ["C", 0.1667, 0.1667, 0.4822], ["C", 0.3333, 0.5, 0.4822], ["C", 0.5, 0.8333, 0.4822], ["C", 0.5, 0.3333, 0.4822], ["C", 0.6667, 0.6667, 0.4822], ["C", 0.8333, 0.0, 0.4822], ["C", 0.6667, 0.1667, 0.4822], ["C", 0.8333, 0.5, 0.4822], ["C", 0.0, 0.8333, 0.4822], ["C", 0.0, 0.3333, 0.4822], ["Si", 0.1667, 0.6667, 0.4403], ["Si", 0.3333, 0.0, 0.4403], ["Si", 0.1667, 0.1667, 0.4403], ["Si", 0.3333, 0.5, 0.4403], ["Si", 0.5, 0.8333, 0.4403], ["Si", 0.5, 0.3333, 0.4403], ["Si", 0.6667, 0.6667, 0.4403], ["Si", 0.8333, 0.0, 0.4403], ["Si", 0.6667, 0.1667, 0.4403], ["Si", 0.8333, 0.5, 0.4403], ["Si", 0.0, 0.8333, 0.4403], ["Si", 0.0, 0.3333, 0.4403], ["C", 1.0, 0.5, 0.4265], ["C", 0.1667, 0.8333, 0.4265], ["C", 0.0, 0.0, 0.4265], ["C", 0.1667, 0.3333, 0.4265], ["C", 0.3333, 0.6667, 0.4265], ["C", 0.3333, 0.1667, 0.4265], ["C", 0.5, 0.5, 0.4265], ["C", 0.6667, 0.8333, 0.4265], ["C", 0.5, 1.0, 0.4265], ["C", 0.6667, 0.3333, 0.4265], ["C", 0.8333, 0.6667, 0.4265], ["C", 0.8333, 0.1667, 0.4265], ["Si", 1.0, 0.5, 0.3845], ["Si", 0.1667, 0.8333, 0.3845], ["Si", 0.0, 0.0, 0.3845], ["Si", 0.1667, 0.3333, 0.3845], ["Si", 0.3333, 0.6667, 0.3845], ["Si", 0.3333, 0.1667, 0.3845], ["Si", 0.5, 0.5, 0.3845], ["Si", 0.6667, 0.8333, 0.3845], ["Si", 0.5, 1.0, 0.3845], ["Si", 0.6667, 0.3333, 0.3845], ["Si", 0.8333, 0.6667, 0.3845], ["Si", 0.8333, 0.1667, 0.3845], ["C", 0.1667, 0.6667, 0.3705], ["C", 0.3333, 0.0, 0.3705], ["C", 0.1667, 0.1667, 0.3705], ["C", 0.3333, 0.5, 0.3705], ["C", 0.5, 0.8333, 0.3705], ["C", 0.5, 0.3333, 0.3705], ["C", 0.6667, 0.6667, 0.3705], ["C", 0.8333, 0.0, 0.3705], ["C", 0.6667, 0.1667, 0.3705], ["C", 0.8333, 0.5, 0.3705], ["C", 0.0, 0.8333, 0.3705], ["C", 0.0, 0.3333, 0.3705], ["H", 0.1667, 0.6667, 0.3468], ["H", 0.3333, 0.0, 0.3468], ["H", 0.1667, 0.1667, 0.3468], ["H", 0.3333, 0.5, 0.3468], ["H", 0.5, 0.8333, 0.3468], ["H", 0.5, 0.3333, 0.3468], ["H", 0.6667, 0.6667, 0.3468], ["H", 0.8333, 0.0, 0.3468], ["H", 0.6667, 0.1667, 0.3468], ["H", 0.8333, 0.5, 0.3468], ["H", 0.0, 0.8333, 0.3468], ["H", 0.0, 0.3333, 0.3468], ["Si", 0.0007, 0.5032, 0.0004], ["Si", 0.1697, 0.8401, 0.999], ["Si", 0.0003, 0.005, 0.9994], ["Si", 0.1667, 0.3378, 0.001], ["Si", 0.3327, 0.6685, 0.9991], ["Si", 0.3357, 0.1716, 0.0006], ["Si", 0.5011, 0.5031, 0.0005], ["Si", 0.6707, 0.8386, 0.9986], ["Si", 0.5015, 0.0054, 0.9997], ["Si", 0.6729, 0.3408, 0.9991], ["Si", 0.8339, 0.6704, 0.9976], ["Si", 0.8345, 0.1689, 0.9997], ["C", 0.1679, 0.6716, 0.0132], ["C", 0.335, 0.0041, 0.0144], ["C", 0.1681, 0.1707, 0.0135], ["C", 0.3343, 0.5037, 0.0143], ["C", 0.5011, 0.8363, 0.0122], ["C", 0.5035, 0.3369, 0.0137], ["C", 0.6676, 0.6709, 0.0132], ["C", 0.8343, 0.0029, 0.0143], ["C", 0.6683, 0.1707, 0.0133], ["C", 0.8362, 0.5055, 0.0139], ["C", 0.0019, 0.8379, 0.0126], ["C", 0.9995, 0.3359, 0.0144], ["Si", 0.1668, 0.6677, 0.0555], ["Si", 0.3335, 0.0005, 0.0559], ["Si", 0.1666, 0.167, 0.0557], ["Si", 0.3336, 0.5009, 0.0559], ["Si", 0.5003, 0.8337, 0.0551], ["Si", 0.5009, 0.3339, 0.0557], ["Si", 0.6672, 0.6678, 0.0553], ["Si", 0.8334, 0.0002, 0.0557], ["Si", 0.667, 0.1674, 0.0555], ["Si", 0.8338, 0.5011, 0.0556], ["Si", 0.0002, 0.8339, 0.055], ["Si", 0.9995, 0.3335, 0.056], ["C", 0.1667, 0.5, 0.0697], ["C", 0.3333, 0.8333, 0.0697], ["C", 0.1667, 1.0, 0.0697], ["C", 0.3333, 0.3333, 0.0697], ["C", 0.5, 0.6667, 0.0697], ["C", 0.5, 0.1667, 0.0697], ["C", 0.6667, 0.5, 0.0697], ["C", 0.8333, 0.8333, 0.0697], ["C", 0.6667, 1.0, 0.0697], ["C", 0.8333, 0.3333, 0.0697], ["C", 0.0, 0.6667, 0.0697], ["C", 0.0, 0.1667, 0.0697], ["Si", 0.1667, 0.5, 0.1117], ["Si", 0.3333, 0.8333, 0.1117], ["Si", 0.1667, 1.0, 0.1117], ["Si", 0.3333, 0.3333, 0.1117], ["Si", 0.5, 0.6667, 0.1117], ["Si", 0.5, 0.1667, 0.1117], ["Si", 0.6667, 0.5, 0.1117], ["Si", 0.8333, 0.8333, 0.1117], ["Si", 0.6667, 1.0, 0.1117], ["Si", 0.8333, 0.3333, 0.1117], ["Si", 0.0, 0.6667, 0.1117], ["Si", 0.0, 0.1667, 0.1117], ["C", 0.1667, 0.6667, 0.1257], ["C", 0.3333, 0.0, 0.1257], ["C", 0.1667, 0.1667, 0.1257], ["C", 0.3333, 0.5, 0.1257], ["C", 0.5, 0.8333, 0.1257], ["C", 0.5, 0.3333, 0.1257], ["C", 0.6667, 0.6667, 0.1257], ["C", 0.8333, 0.0, 0.1257], ["C", 0.6667, 0.1667, 0.1257], ["C", 0.8333, 0.5, 0.1257], ["C", 0.0, 0.8333, 0.1257], ["C", 0.0, 0.3333, 0.1257], ["Si", 0.1667, 0.6667, 0.1676], ["Si", 0.3333, 0.0, 0.1676], ["Si", 0.1667, 0.1667, 0.1676], ["Si", 0.3333, 0.5, 0.1676], ["Si", 0.5, 0.8333, 0.1676], ["Si", 0.5, 0.3333, 0.1676], ["Si", 0.6667, 0.6667, 0.1676], ["Si", 0.8333, 0.0, 0.1676], ["Si", 0.6667, 0.1667, 0.1676], ["Si", 0.8333, 0.5, 0.1676], ["Si", 0.0, 0.8333, 0.1676], ["Si", 0.0, 0.3333, 0.1676], ["C", 1.0, 0.5, 0.1814], ["C", 0.1667, 0.8333, 0.1814], ["C", 0.0, 0.0, 0.1814], ["C", 0.1667, 0.3333, 0.1814], ["C", 0.3333, 0.6667, 0.1814], ["C", 0.3333, 0.1667, 0.1814], ["C", 0.5, 0.5, 0.1814], ["C", 0.6667, 0.8333, 0.1814], ["C", 0.5, 1.0, 0.1814], ["C", 0.6667, 0.3333, 0.1814], ["C", 0.8333, 0.6667, 0.1814], ["C", 0.8333, 0.1667, 0.1814], ["Si", 1.0, 0.5, 0.2234], ["Si", 0.1667, 0.8333, 0.2234], ["Si", 0.0, 0.0, 0.2234], ["Si", 0.1667, 0.3333, 0.2234], ["Si", 0.3333, 0.6667, 0.2234], ["Si", 0.3333, 0.1667, 0.2234], ["Si", 0.5, 0.5, 0.2234], ["Si", 0.6667, 0.8333, 0.2234], ["Si", 0.5, 1.0, 0.2234], ["Si", 0.6667, 0.3333, 0.2234], ["Si", 0.8333, 0.6667, 0.2234], ["Si", 0.8333, 0.1667, 0.2234], ["C", 0.1667, 0.6667, 0.2374], ["C", 0.3333, 0.0, 0.2374], ["C", 0.1667, 0.1667, 0.2374], ["C", 0.3333, 0.5, 0.2374], ["C", 0.5, 0.8333, 0.2374], ["C", 0.5, 0.3333, 0.2374], ["C", 0.6667, 0.6667, 0.2374], ["C", 0.8333, 0.0, 0.2374], ["C", 0.6667, 0.1667, 0.2374], ["C", 0.8333, 0.5, 0.2374], ["C", 0.0, 0.8333, 0.2374], ["C", 0.0, 0.3333, 0.2374], ["H", 0.1667, 0.6667, 0.2611], ["H", 0.3333, 0.0, 0.2611], ["H", 0.1667, 0.1667, 0.2611], ["H", 0.3333, 0.5, 0.2611], ["H", 0.5, 0.8333, 0.2611], ["H", 0.5, 0.3333, 0.2611], ["H", 0.6667, 0.6667, 0.2611], ["H", 0.8333, 0.0, 0.2611], ["H", 0.6667, 0.1667, 0.2611], ["H", 0.8333, 0.5, 0.2611], ["H", 0.0, 0.8333, 0.2611], ["H", 0.0, 0.3333, 0.2611], ["Ti", 0.4747, 0.3678, 0.8109], ["Ti", 0.4096, 0.0116, 0.8204], ["O", 0.9511, 0.1492, 0.6958], ["O", 0.2455, 0.8921, 0.8032], ["O", 0.4347, 0.2671, 0.9099], ["O", 0.9209, 0.7113, 0.8068], ["O", 0.4589, 0.357, 0.8512], ["O", 0.1356, 0.9731, 0.6937], ["O", 0.9917, 0.0178, 0.963], ["O", 0.2106, 0.1185, 0.7475], ["O", 0.8614, 0.5581, 0.9095], ["Ti", 0.8415, 0.0106, 0.9421], ["O", 0.076, 0.1631, 0.8707], ["Ti", 0.6596, 0.6667, 0.6738], ["O", 0.7237, 0.2644, 0.9099], ["O", 0.9504, 0.1177, 0.7689], ["Ti", 0.8231, 0.5723, 0.7743], ["O", 0.3101, 0.6917, 0.7356], ["O", 0.8495, 0.8835, 0.9097], ["O", 0.6097, 0.0429, 0.7964], ["O", 0.1642, 0.3504, 0.9648], ["O", 0.4224, 0.8741, 0.8455], ["Ti", 0.2871, 0.8407, 0.8765], ["O", 0.0963, 0.027, 0.8071], ["O", 0.6546, 0.4982, 0.688], ["O", 0.2383, 0.6912, 0.8978], ["O", 0.8075, 0.3304, 0.6938], ["Mg", 0.0185, 0.5739, 0.8836], ["O", 0.7627, 0.1792, 0.7489], ["O", 0.3137, 0.6528, 0.9628], ["Mg", 0.0013, 0.8425, 0.6606], ["O", 0.4904, 0.0127, 0.9631], ["O", 0.3612, 0.8881, 0.6977], ["O", 0.3592, 0.9998, 0.9029], ["O", 0.8313, 0.669, 0.9626], ["O", 0.1711, 0.3337, 0.6448], ["O", 0.51, 0.6727, 0.6935], ["O", 0.6218, 0.8801, 0.7452], ["O", 0.8346, 0.1612, 0.9635], ["Ti", 0.4878, 0.8153, 0.7151], ["Mg", 0.6022, 0.8872, 0.8328], ["O", 0.8291, 0.6617, 0.644], ["O", 0.9357, 0.3515, 0.8625], ["Ti", 0.4723, 0.3237, 0.6745], ["O", 0.1772, 0.8559, 0.6431], ["Mg", 0.1368, 0.1728, 0.6737], ["O", 0.9696, 0.6488, 0.6986], ["O", 0.6848, 0.8243, 0.6441], ["O", 0.4914, 0.2079, 0.8014], ["O", 0.6504, 0.5432, 0.8023], ["Ti", 0.1356, 0.1596, 0.7806], ["Ti", 0.344, 0.9869, 0.6678], ["O", 0.8105, 0.1332, 0.643], ["Ti", 0.6082, 0.1916, 0.7688], ["Ti", 0.8379, 0.4149, 0.9342], ["O", 0.2413, 0.4642, 0.8561], ["Ti", 0.7985, 0.0039, 0.6711], ["O", 0.1928, 0.8653, 0.9623], ["O", 0.7605, 0.0303, 0.8561], ["O", 0.9645, 0.4954, 0.6443], ["O", 0.6934, 0.3866, 0.762], ["Ti", 0.9681, 0.7948, 0.7189], ["O", 0.2711, 0.4284, 0.9124], ["O", 0.593, 0.1754, 0.8587], ["Mg", 0.7728, 0.6784, 0.9231], ["O", 0.1397, 0.8304, 0.7387], ["Ti", 0.0745, 0.8602, 0.8261], ["O", 0.9044, 0.8607, 0.8483], ["Ti", 0.8233, 0.4742, 0.6706], ["O", 0.5929, 0.6973, 0.8448], ["O", 0.306, 0.048, 0.8495], ["O", 0.3366, 0.1684, 0.9639], ["O", 0.8343, 0.8201, 0.6903], ["O", 0.0302, 0.4317, 0.9127], ["Ti", 0.4323, 0.4203, 0.9279], ["O", 0.9912, 0.5682, 0.7645], ["O", 0.5049, 0.5094, 0.6444], ["O", 0.0068, 0.4962, 0.9638], ["O", 0.0639, 0.4405, 0.7204], ["O", 0.34, 0.1716, 0.6438], ["Ti", 0.7734, 0.1991, 0.8775], ["O", 0.6937, 0.3562, 0.9631], ["Ti", 0.9013, 0.2673, 0.7177], ["Ti", 0.2817, 0.0231, 0.7278], ["O", 0.9955, 0.011, 0.6441], ["O", 0.7334, 0.8697, 0.8002], ["O", 0.3247, 0.6585, 0.6447], ["O", 0.6877, 0.8591, 0.9621], ["O", 0.4542, 0.0761, 0.7475], ["Ti", 0.4471, 0.1929, 0.8744], ["O", 0.4839, 0.0059, 0.6428], ["O", 0.1023, 0.7615, 0.8585], ["O", 0.4224, 0.1541, 0.6946], ["O", 0.832, 0.7026, 0.7475], ["O", 0.6459, 0.9668, 0.6912], ["Ti", 0.8985, 0.0029, 0.8766], ["O", 0.565, 0.5627, 0.9059], ["O", 0.3062, 0.3298, 0.7937], ["O", 0.6618, 0.3494, 0.6443], ["Mg", 0.445, 0.5356, 0.8691], ["Ti", 0.1186, 0.6279, 0.7339], ["Ti", 0.7483, 0.7364, 0.8229], ["O", 0.3322, 0.3439, 0.6889], ["Ti", 0.345, 0.02, 0.9444], ["O", 0.8635, 0.1228, 0.9055], ["Ti", 0.1762, 0.4957, 0.9415], ["Ti", 0.1104, 0.3488, 0.88], ["O", 0.4927, 0.4942, 0.9646], ["Ti", 0.7445, 0.0079, 0.7723], ["Mg", 0.3253, 0.5082, 0.6676]]}, "structure_after_r2scan": {"lattice_angstrom": [[9.228, 5.328, 0.0], [-9.228, 5.328, 0.0], [0.0, 0.0, 45.079]], "sites_fractional": [["Si", 0.9936, 0.4956, 0.6086], ["Si", 0.1677, 0.8323, 0.607], ["Si", 0.9977, 0.0014, 0.6078], ["Si", 0.1655, 0.3323, 0.609], ["Si", 0.3305, 0.6632, 0.61], ["Si", 0.3317, 0.1645, 0.6073], ["Si", 0.498, 0.4979, 0.6074], ["Si", 0.6668, 0.8283, 0.6078], ["Si", 0.498, 0.9978, 0.607], ["Si", 0.6632, 0.331, 0.6076], ["Si", 0.8293, 0.6604, 0.6074], ["Si", 0.8283, 0.1604, 0.6076], ["C", 0.1632, 0.663, 0.595], ["C", 0.3322, 0.9988, 0.5931], ["C", 0.1651, 0.1653, 0.5943], ["C", 0.3317, 0.4981, 0.5942], ["C", 0.4996, 0.8307, 0.595], ["C", 0.4976, 0.3312, 0.594], ["C", 0.665, 0.6629, 0.5937], ["C", 0.831, 0.9964, 0.5934], ["C", 0.6646, 0.1653, 0.5942], ["C", 0.8299, 0.4964, 0.5935], ["C", 0.9976, 0.8316, 0.595], ["C", 0.9969, 0.3301, 0.5952], ["Si", 0.1659, 0.6655, 0.5526], ["Si", 0.3331, 0.9999, 0.5517], ["Si", 0.1664, 0.1666, 0.5522], ["Si", 0.3329, 0.4996, 0.5525], ["Si", 0.4999, 0.8325, 0.5526], ["Si", 0.4994, 0.333, 0.552], ["Si", 0.6662, 0.6659, 0.5519], ["Si", 0.8329, 0.9993, 0.5518], ["Si", 0.6664, 0.1666, 0.5521], ["Si", 0.8327, 0.4993, 0.5519], ["Si", 0.9994, 0.833, 0.5523], ["Si", 0.9996, 0.3329, 0.5526], ["C", 0.1667, 0.5, 0.5382], ["C", 0.3333, 0.8333, 0.5382], ["C", 0.1667, 1.0, 0.5382], ["C", 0.3333, 0.3333, 0.5382], ["C", 0.5, 0.6667, 0.5382], ["C", 0.5, 0.1667, 0.5382], ["C", 0.6667, 0.5, 0.5382], ["C", 0.8333, 0.8333, 0.5382], ["C", 0.6667, 1.0, 0.5382], ["C", 0.8333, 0.3333, 0.5382], ["C", 0.0, 0.6667, 0.5382], ["C", 0.0, 0.1667, 0.5382], ["Si", 0.1667, 0.5, 0.4962], ["Si", 0.3333, 0.8333, 0.4962], ["Si", 0.1667, 1.0, 0.4962], ["Si", 0.3333, 0.3333, 0.4962], ["Si", 0.5, 0.6667, 0.4962], ["Si", 0.5, 0.1667, 0.4962], ["Si", 0.6667, 0.5, 0.4962], ["Si", 0.8333, 0.8333, 0.4962], ["Si", 0.6667, 1.0, 0.4962], ["Si", 0.8333, 0.3333, 0.4962], ["Si", 0.0, 0.6667, 0.4962], ["Si", 0.0, 0.1667, 0.4962], ["C", 0.1667, 0.6667, 0.4822], ["C", 0.3333, 0.0, 0.4822], ["C", 0.1667, 0.1667, 0.4822], ["C", 0.3333, 0.5, 0.4822], ["C", 0.5, 0.8333, 0.4822], ["C", 0.5, 0.3333, 0.4822], ["C", 0.6667, 0.6667, 0.4822], ["C", 0.8333, 0.0, 0.4822], ["C", 0.6667, 0.1667, 0.4822], ["C", 0.8333, 0.5, 0.4822], ["C", 0.0, 0.8333, 0.4822], ["C", 0.0, 0.3333, 0.4822], ["Si", 0.1667, 0.6667, 0.4403], ["Si", 0.3333, 0.0, 0.4403], ["Si", 0.1667, 0.1667, 0.4403], ["Si", 0.3333, 0.5, 0.4403], ["Si", 0.5, 0.8333, 0.4403], ["Si", 0.5, 0.3333, 0.4403], ["Si", 0.6667, 0.6667, 0.4403], ["Si", 0.8333, 0.0, 0.4403], ["Si", 0.6667, 0.1667, 0.4403], ["Si", 0.8333, 0.5, 0.4403], ["Si", 0.0, 0.8333, 0.4403], ["Si", 0.0, 0.3333, 0.4403], ["C", 1.0, 0.5, 0.4265], ["C", 0.1667, 0.8333, 0.4265], ["C", 0.0, 0.0, 0.4265], ["C", 0.1667, 0.3333, 0.4265], ["C", 0.3333, 0.6667, 0.4265], ["C", 0.3333, 0.1667, 0.4265], ["C", 0.5, 0.5, 0.4265], ["C", 0.6667, 0.8333, 0.4265], ["C", 0.5, 1.0, 0.4265], ["C", 0.6667, 0.3333, 0.4265], ["C", 0.8333, 0.6667, 0.4265], ["C", 0.8333, 0.1667, 0.4265], ["Si", 1.0, 0.5, 0.3845], ["Si", 0.1667, 0.8333, 0.3845], ["Si", 0.0, 0.0, 0.3845], ["Si", 0.1667, 0.3333, 0.3845], ["Si", 0.3333, 0.6667, 0.3845], ["Si", 0.3333, 0.1667, 0.3845], ["Si", 0.5, 0.5, 0.3845], ["Si", 0.6667, 0.8333, 0.3845], ["Si", 0.5, 1.0, 0.3845], ["Si", 0.6667, 0.3333, 0.3845], ["Si", 0.8333, 0.6667, 0.3845], ["Si", 0.8333, 0.1667, 0.3845], ["C", 0.1667, 0.6667, 0.3705], ["C", 0.3333, 0.0, 0.3705], ["C", 0.1667, 0.1667, 0.3705], ["C", 0.3333, 0.5, 0.3705], ["C", 0.5, 0.8333, 0.3705], ["C", 0.5, 0.3333, 0.3705], ["C", 0.6667, 0.6667, 0.3705], ["C", 0.8333, 0.0, 0.3705], ["C", 0.6667, 0.1667, 0.3705], ["C", 0.8333, 0.5, 0.3705], ["C", 0.0, 0.8333, 0.3705], ["C", 0.0, 0.3333, 0.3705], ["H", 0.1667, 0.6667, 0.3468], ["H", 0.3333, 0.0, 0.3468], ["H", 0.1667, 0.1667, 0.3468], ["H", 0.3333, 0.5, 0.3468], ["H", 0.5, 0.8333, 0.3468], ["H", 0.5, 0.3333, 0.3468], ["H", 0.6667, 0.6667, 0.3468], ["H", 0.8333, 0.0, 0.3468], ["H", 0.6667, 0.1667, 0.3468], ["H", 0.8333, 0.5, 0.3468], ["H", 0.0, 0.8333, 0.3468], ["H", 0.0, 0.3333, 0.3468], ["Si", 0.0024, 0.5008, 1.0], ["Si", 0.1704, 0.8407, 0.999], ["Si", 0.0009, 0.0023, 0.0003], ["Si", 0.1677, 0.3359, 0.0018], ["Si", 0.3323, 0.6657, 0.9992], ["Si", 0.3372, 0.172, 0.0011], ["Si", 0.5007, 0.5006, 0.0009], ["Si", 0.6691, 0.8358, 0.9996], ["Si", 0.5011, 0.0042, 0.0001], ["Si", 0.6735, 0.3376, 0.9997], ["Si", 0.8343, 0.6681, 0.9982], ["Si", 0.8353, 0.1665, 0.9996], ["C", 0.168, 0.6709, 0.0127], ["C", 0.3356, 0.0039, 0.0145], ["C", 0.1685, 0.1686, 0.0139], ["C", 0.335, 0.5024, 0.0147], ["C", 0.5001, 0.8348, 0.0123], ["C", 0.5052, 0.3361, 0.014], ["C", 0.6674, 0.6687, 0.0134], ["C", 0.8345, 0.0012, 0.0145], ["C", 0.6691, 0.1683, 0.0134], ["C", 0.8374, 0.5033, 0.0137], ["C", 0.0021, 0.8358, 0.0129], ["C", 0.9999, 0.3338, 0.0144], ["Si", 0.1665, 0.6675, 0.0553], ["Si", 0.3335, 0.0005, 0.056], ["Si", 0.1667, 0.1666, 0.0559], ["Si", 0.3337, 0.5008, 0.0561], ["Si", 0.4998, 0.8332, 0.0552], ["Si", 0.5014, 0.3337, 0.0559], ["Si", 0.6669, 0.6671, 0.0554], ["Si", 0.8334, 0.0, 0.0559], ["Si", 0.6672, 0.1669, 0.0555], ["Si", 0.8341, 0.5006, 0.0555], ["Si", 0.0003, 0.8334, 0.0552], ["Si", 0.9993, 0.333, 0.056], ["C", 0.1667, 0.5, 0.0697], ["C", 0.3333, 0.8333, 0.0697], ["C", 0.1667, 1.0, 0.0697], ["C", 0.3333, 0.3333, 0.0697], ["C", 0.5, 0.6667, 0.0697], ["C", 0.5, 0.1667, 0.0697], ["C", 0.6667, 0.5, 0.0697], ["C", 0.8333, 0.8333, 0.0697], ["C", 0.6667, 1.0, 0.0697], ["C", 0.8333, 0.3333, 0.0697], ["C", 0.0, 0.6667, 0.0697], ["C", 0.0, 0.1667, 0.0697], ["Si", 0.1667, 0.5, 0.1117], ["Si", 0.3333, 0.8333, 0.1117], ["Si", 0.1667, 1.0, 0.1117], ["Si", 0.3333, 0.3333, 0.1117], ["Si", 0.5, 0.6667, 0.1117], ["Si", 0.5, 0.1667, 0.1117], ["Si", 0.6667, 0.5, 0.1117], ["Si", 0.8333, 0.8333, 0.1117], ["Si", 0.6667, 1.0, 0.1117], ["Si", 0.8333, 0.3333, 0.1117], ["Si", 0.0, 0.6667, 0.1117], ["Si", 0.0, 0.1667, 0.1117], ["C", 0.1667, 0.6667, 0.1257], ["C", 0.3333, 0.0, 0.1257], ["C", 0.1667, 0.1667, 0.1257], ["C", 0.3333, 0.5, 0.1257], ["C", 0.5, 0.8333, 0.1257], ["C", 0.5, 0.3333, 0.1257], ["C", 0.6667, 0.6667, 0.1257], ["C", 0.8333, 0.0, 0.1257], ["C", 0.6667, 0.1667, 0.1257], ["C", 0.8333, 0.5, 0.1257], ["C", 0.0, 0.8333, 0.1257], ["C", 0.0, 0.3333, 0.1257], ["Si", 0.1667, 0.6667, 0.1676], ["Si", 0.3333, 0.0, 0.1676], ["Si", 0.1667, 0.1667, 0.1676], ["Si", 0.3333, 0.5, 0.1676], ["Si", 0.5, 0.8333, 0.1676], ["Si", 0.5, 0.3333, 0.1676], ["Si", 0.6667, 0.6667, 0.1676], ["Si", 0.8333, 0.0, 0.1676], ["Si", 0.6667, 0.1667, 0.1676], ["Si", 0.8333, 0.5, 0.1676], ["Si", 0.0, 0.8333, 0.1676], ["Si", 0.0, 0.3333, 0.1676], ["C", 1.0, 0.5, 0.1814], ["C", 0.1667, 0.8333, 0.1814], ["C", 0.0, 0.0, 0.1814], ["C", 0.1667, 0.3333, 0.1814], ["C", 0.3333, 0.6667, 0.1814], ["C", 0.3333, 0.1667, 0.1814], ["C", 0.5, 0.5, 0.1814], ["C", 0.6667, 0.8333, 0.1814], ["C", 0.5, 1.0, 0.1814], ["C", 0.6667, 0.3333, 0.1814], ["C", 0.8333, 0.6667, 0.1814], ["C", 0.8333, 0.1667, 0.1814], ["Si", 1.0, 0.5, 0.2234], ["Si", 0.1667, 0.8333, 0.2234], ["Si", 0.0, 0.0, 0.2234], ["Si", 0.1667, 0.3333, 0.2234], ["Si", 0.3333, 0.6667, 0.2234], ["Si", 0.3333, 0.1667, 0.2234], ["Si", 0.5, 0.5, 0.2234], ["Si", 0.6667, 0.8333, 0.2234], ["Si", 0.5, 1.0, 0.2234], ["Si", 0.6667, 0.3333, 0.2234], ["Si", 0.8333, 0.6667, 0.2234], ["Si", 0.8333, 0.1667, 0.2234], ["C", 0.1667, 0.6667, 0.2374], ["C", 0.3333, 0.0, 0.2374], ["C", 0.1667, 0.1667, 0.2374], ["C", 0.3333, 0.5, 0.2374], ["C", 0.5, 0.8333, 0.2374], ["C", 0.5, 0.3333, 0.2374], ["C", 0.6667, 0.6667, 0.2374], ["C", 0.8333, 0.0, 0.2374], ["C", 0.6667, 0.1667, 0.2374], ["C", 0.8333, 0.5, 0.2374], ["C", 0.0, 0.8333, 0.2374], ["C", 0.0, 0.3333, 0.2374], ["H", 0.1667, 0.6667, 0.2611], ["H", 0.3333, 0.0, 0.2611], ["H", 0.1667, 0.1667, 0.2611], ["H", 0.3333, 0.5, 0.2611], ["H", 0.5, 0.8333, 0.2611], ["H", 0.5, 0.3333, 0.2611], ["H", 0.6667, 0.6667, 0.2611], ["H", 0.8333, 0.0, 0.2611], ["H", 0.6667, 0.1667, 0.2611], ["H", 0.8333, 0.5, 0.2611], ["H", 0.0, 0.8333, 0.2611], ["H", 0.0, 0.3333, 0.2611], ["Ti", 0.4665, 0.318, 0.8132], ["Ti", 0.4004, 0.9589, 0.8221], ["O", 0.9484, 0.1294, 0.6958], ["O", 0.2354, 0.8343, 0.8055], ["O", 0.4078, 0.1957, 0.9128], ["O", 0.9111, 0.6596, 0.8103], ["O", 0.4474, 0.3018, 0.8534], ["O", 0.1312, 0.9424, 0.6957], ["O", 0.9931, 0.0115, 0.9637], ["O", 0.2032, 0.0787, 0.7502], ["O", 0.859, 0.5133, 0.9115], ["Ti", 0.8399, 0.9932, 0.9432], ["O", 0.0743, 0.1132, 0.8743], ["Ti", 0.6635, 0.6515, 0.6735], ["O", 0.7135, 0.2188, 0.9106], ["O", 0.9361, 0.0625, 0.7742], ["Ti", 0.8253, 0.5357, 0.7762], ["O", 0.3011, 0.6608, 0.732], ["O", 0.8372, 0.846, 0.9121], ["O", 0.6031, 0.9987, 0.7978], ["O", 0.1686, 0.3451, 0.9656], ["O", 0.4126, 0.8207, 0.8476], ["Ti", 0.2803, 0.7862, 0.8792], ["O", 0.0936, 0.9759, 0.809], ["O", 0.6523, 0.4817, 0.6885], ["O", 0.2362, 0.6395, 0.9019], ["O", 0.7931, 0.3046, 0.6945], ["Mg", 0.005, 0.5159, 0.8838], ["O", 0.7588, 0.1358, 0.7506], ["O", 0.3126, 0.6446, 0.963], ["Mg", 0.9997, 0.8369, 0.6611], ["O", 0.4902, 0.0152, 0.9633], ["O", 0.3613, 0.8756, 0.6981], ["O", 0.3534, 0.9484, 0.9036], ["O", 0.831, 0.6657, 0.9633], ["O", 0.1714, 0.3318, 0.6449], ["O", 0.5135, 0.6593, 0.693], ["O", 0.6071, 0.8394, 0.7463], ["O", 0.8365, 0.1577, 0.963], ["Ti", 0.4864, 0.796, 0.7146], ["Mg", 0.5917, 0.8306, 0.8367], ["O", 0.8279, 0.654, 0.6445], ["O", 0.9274, 0.3063, 0.8638], ["Ti", 0.4675, 0.3077, 0.6749], ["O", 0.1747, 0.8482, 0.6435], ["Mg", 0.135, 0.1725, 0.6726], ["O", 0.9646, 0.6107, 0.7012], ["O", 0.6874, 0.8192, 0.6445], ["O", 0.4826, 0.1577, 0.8035], ["O", 0.6413, 0.495, 0.8053], ["Ti", 0.1263, 0.1122, 0.7838], ["Ti", 0.3433, 0.9732, 0.668], ["O", 0.8091, 0.1312, 0.6435], ["Ti", 0.604, 0.1495, 0.7704], ["Ti", 0.8339, 0.3685, 0.9358], ["O", 0.2311, 0.4128, 0.859], ["Ti", 0.7956, 0.9959, 0.6697], ["O", 0.1954, 0.8749, 0.9625], ["O", 0.7484, 0.9786, 0.8592], ["O", 0.962, 0.4832, 0.6449], ["O", 0.6955, 0.3454, 0.7656], ["Ti", 0.9634, 0.7612, 0.72], ["O", 0.2732, 0.3856, 0.914], ["O", 0.578, 0.1197, 0.8599], ["Mg", 0.7657, 0.6331, 0.924], ["O", 0.1356, 0.7981, 0.7395], ["Ti", 0.0698, 0.8105, 0.8289], ["O", 0.8982, 0.813, 0.8505], ["Ti", 0.8184, 0.4519, 0.6711], ["O", 0.588, 0.6442, 0.8496], ["O", 0.2912, 0.991, 0.8506], ["O", 0.3449, 0.1783, 0.9642], ["O", 0.8352, 0.7944, 0.6922], ["O", 0.0256, 0.3862, 0.9143], ["Ti", 0.4207, 0.3665, 0.9327], ["O", 0.995, 0.5413, 0.7668], ["O", 0.5061, 0.5014, 0.6445], ["O", 0.0104, 0.4857, 0.9633], ["O", 0.0445, 0.4006, 0.7234], ["O", 0.3361, 0.1629, 0.6443], ["Ti", 0.765, 0.154, 0.8787], ["O", 0.6941, 0.3444, 0.9633], ["Ti", 0.8819, 0.2327, 0.7178], ["Ti", 0.2769, 0.9916, 0.7281], ["O", 0.9933, 0.0052, 0.6449], ["O", 0.7119, 0.8141, 0.8029], ["O", 0.3275, 0.6558, 0.6452], ["O", 0.6823, 0.8544, 0.9631], ["O", 0.4509, 0.0423, 0.7479], ["Ti", 0.4319, 0.1345, 0.876], ["O", 0.486, 1.0, 0.6434], ["O", 0.0961, 0.7086, 0.8613], ["O", 0.4164, 0.1384, 0.6954], ["O", 0.8341, 0.6703, 0.75], ["O", 0.65, 0.9566, 0.6931], ["Ti", 0.8918, 0.9555, 0.8786], ["O", 0.5598, 0.4923, 0.9085], ["O", 0.2946, 0.2794, 0.7977], ["O", 0.6585, 0.3373, 0.6444], ["Mg", 0.4333, 0.4756, 0.8734], ["Ti", 0.1094, 0.5942, 0.7337], ["Ti", 0.7372, 0.6843, 0.8257], ["O", 0.3314, 0.3346, 0.6893], ["Ti", 0.3497, 0.0213, 0.9429], ["O", 0.8684, 0.094, 0.906], ["Ti", 0.1821, 0.4854, 0.941], ["Ti", 0.1022, 0.297, 0.8833], ["O", 0.4869, 0.4848, 0.9648], ["Ti", 0.733, 0.9584, 0.7749], ["Mg", 0.3317, 0.5032, 0.6667]]}, "definitions": "The barrier for holes is the channel's valence edge less the insulator's, and that for electrons is the insulator's conduction edge less the channel's. By our own rule, the glass's valence edge passes over one filled level for every 20 anions, which in oxides usually puts it 0.2 to 0.7 eV under the highest, and with nitrogen can put it further. Its conduction edge passes over up to as many empty levels that are spread over fewer than ten atoms.", "run_times": ["r²SCAN and HSE06 on the channel's crystal (8 atoms): 8 s on 16 vCPUs (Intel Xeon).", "melt, quench and vibrations of the glass with PET-MAD, 6 runs (112 atoms): 972 to 2,424 s each on 4 vCPUs (AMD EPYC, Intel Xeon).", "r²SCAN relaxation of the glass in the DFT code, 6 runs (112 atoms): 148 to 806 s each on 16 vCPUs (AMD EPYC).", "levels of the glass in the DFT code, once with HSE06 and twice with dielectric-dependent PBE0, 6 runs (112 atoms): 353 to 775 s each on 16 vCPUs (AMD EPYC, Intel Xeon).", "melt and quench of the insulator on the channel with PET-MAD, 10 runs (278 atoms): 1,102 to 1,633 s each on 16 vCPUs (AMD EPYC).", "r²SCAN relaxation of the stack in the DFT code, 10 runs (374 atoms): 204 to 408 s each on 16 vCPUs (AMD EPYC, Intel Xeon)."]}